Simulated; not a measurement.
{"formula": "Li2CaUCl8", "space_group": "P-1", "property": "magnetic ordering temperature, exchange couplings and magnons", "method": {"name": "r²SCAN+U (U = 1 eV on uranium) fit to collinear orders' energies, with a classical Monte Carlo", "program": "The DFT code and UppASD 6.0.2", "known_error": "Our tests had too few crystals with such spins to give its error."}, "notes": ["These values belong to the calculated collinear order, which may well not be the real one, and another order would have others.", "The couplings are from the energies of collinear orders, with the relaxed crystal held. 14 runs were made, in cells of up to 24 atoms. The k-meshes have 16 to 20 points.", "The remaining notes are on the crystal's structure and ground state.", "The ground state's moments on uranium are the spins alone, without the orbital moments that spin–orbit coupling brings. The real moments on uranium, and their order, may be quite different, or they may vanish.", "In our tests on UO₂, CeO₂ and CeF₃, the gap in r²SCAN+U was about 1 to 3 eV too narrow (against the measured gaps in Chen and Kaltsoyannis, J. Phys. Chem. C 126, 11426, 2022; Lukens et al., Chemical Science, 2023; and Itoh et al., Journal of Luminescence, 2009).", "With spin–orbit coupling a gap in r²SCAN+U is usually too narrow, so it needn't be nearer the real one than the gap without.", "r²SCAN+U can choose the wrong magnetic order, or give one to a crystal that really has none."], "caution": "Some of these results are doubtful; see the notes after them.", "values": {"curie_temperature_K": null}, "structure": {"cell": {"a": 6.485, "b": 6.608, "c": 8.297, "alpha": 73.74, "beta": 89.99, "gamma": 78.13}, "sites": [["Li", "2i", 0.4491, 0.3628, 0.1702], ["Ca", "1a", 0, 0, 0], ["U", "1b", 0, 0, 0.5], ["Cl", "2i", 0.1116, 0.2257, 0.687], ["Cl", "2i", 0.117, 0.2383, 0.2036], ["Cl", "2i", 0.3725, 0.7489, 0.557], ["Cl", "2i", 0.3826, 0.7374, 0.0529]], "relaxed_in": "r²SCAN+U (U = 1 eV on uranium)", "starting_structure": "a calculated one from the Alexandria database"}, "ground_state": {"method": "r²SCAN+U", "program": "dft", "energy_above_hull_meV_per_atom": 29, "magnetic_order": "ferromagnetic", "kind_of_order_is_decided_in_this_method": false}, "notes_on_the_results": {"notes": ["Because of the f moments of U, none of the figures below is given as a value.", "They are fitted to E = −Σ J e·e over pairs of unit vectors, so a positive J favours parallel spins. There are 5 couplings, out to 9.0 Å, which take in those of longer bonds. The fit misses the energies by 0.00 meV per spin, where those energies span 0.04 meV per spin. The spins are U 2.0 μB, by the orders' net moments. Spin–orbit coupling is left out, and the functional describes the f moments of U badly, so what follows may be far from the truth.", "No coupling reaches 0.01 meV, so its spins are as good as free, and there are no values.", "The remaining notes are on the crystal's structure and ground state.", "The magnetic order is undecided, since the lowest states are too close to rank with confidence."]}, "run_times": {"this_property": ["r²SCAN+U single point, 14 runs (24 atoms, spin-polarised): from 18 s (18 k-points) to 51 s (20 k-points) on 16 vCPUs (Intel Xeon), summing to 7.7 min."]}}